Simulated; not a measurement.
{"formula": "FeO(OH)", "space_group": "Pnma", "property": "magnetic ground state among collinear orders", "method": {"name": "r²SCAN+U (U = 2.5 eV on Fe)", "program": "dft", "known_error": "On oxides and halides with a U in our tests, it told rightly whether a magnet has a net moment or is an antiferromagnet in 158 of 184, missed measured ordered moments by 0.3 μB on average, and gave an order to 10 of 11 that really have none. Its competing phases and elements may have used one too. Put on one zero, their energies agreed within 0.13 meV per atom in nine of ten, but about one magnetic run in fifty ended in another state."}, "notes": ["The moments are spins alone, and a site's is that within a sphere whose radius is about 0.4 of its atom's shortest bond.", "A label such as O1 counts that element's sites, in the structure's order.", "In our tests on oxides, the gap in r²SCAN with a U missed measured ones by 0.5 eV on average, and was about as often too wide as too narrow."], "caution": "Some of these results are doubtful; see the notes after them.", "structure": {"cell": {"a": 9.986, "b": 3.027, "c": 4.615}, "sites": [["Fe", "4c", 0.1464, 0.25, 0.0522], ["O", "4c", 0.3013, 0.25, 0.8001], ["O", "4c", 0.4458, 0.25, 0.3038], ["H", "4c", 0.414, 0.25, 0.1021]], "relaxed_in": "r²SCAN+U (U = 2.5 eV on Fe)", "starting_structure": "a measured one from the Crystallography Open Database"}, "values": {"magnetic_order": "antiferromagnetic", "kind_of_order_is_decided_in_this_method": true, "net_moment_μB_per_formula_unit": 0.0, "site_moments_μB": {"Fe": [3.92, -3.92], "O1": [0.1, -0.1], "O2": [0.04, -0.04]}, "list_of_orders": [{"order": "the ground state's order (spins opposed in none of the Fe–Fe pairs at 3.04 Å, all at 3.30 Å, all at 3.48 Å and none at 4.61 Å)", "energy_meV_per_magnetic_atom": -148}, {"order": "spins opposed in none of the Fe–Fe pairs at 3.04 Å, none at 3.30 Å, all at 3.48 Å and none at 4.61 Å", "energy_meV_per_magnetic_atom": -135}, {"order": "spins opposed in all of the Fe–Fe pairs at 3.04 Å, half at 3.30 Å, half at 3.48 Å and none at 4.61 Å", "energy_meV_per_magnetic_atom": -91}, {"order": "spins opposed in all of the Fe–Fe pairs at 3.04 Å, half at 3.30 Å, half at 3.48 Å and all at 4.61 Å", "energy_meV_per_magnetic_atom": -91}, {"order": "parallel spins", "energy_meV_per_magnetic_atom": 0}]}, "measured": ["The measured magnetic order is antiferromagnetic, with a magnetic cell the same as the crystal's, at 65 K, by neutron diffraction, on a powder (Nambu et al., arXiv:2603.26634, 2026).", "The measured ordered moment of its Fe atoms is 4.45 μB, at 15 K, by neutron diffraction, on a powder (Zepeda-Alarcon et al., Journal of Applied Crystallography, 2014).", "Another published value of the ordered moment of its Fe atoms is 3.64 μB, at 65 K, by neutron diffraction, on a powder (Nambu et al., arXiv:2603.26634, 2026).", "A real order can be non-collinear, or repeat over a longer distance than any of the few arrangements that are calculated.", "An ordered moment that is measured by neutrons includes the orbital part, and in an antiferromagnet is lowered by zero-point fluctuations of the spins, while a calculated one is the spin within a sphere."], "ground_state": {"method": "r²SCAN+U", "program": "dft", "energy_above_hull_meV_per_atom": 0}, "notes_on_the_results": {"notes": ["By their coarse meshes of k-points, the list's energies can be several meV off.", "Spins are parallel out to 3.03 Å, and opposed in all of the Fe–Fe pairs at 3.33 Å and in all at 3.45 Å. The spins form alternating (100) layers, 2.1 to 2.9 Å apart.", "This is the lowest state found from 14 collinear starts. The list's distances and energies, per Fe, are from rougher runs with fewer k-points, on the structure relaxed from parallel spins. With the two compared states relaxed and with the full k-points, this state lies 160 meV per Fe below parallel spins. The list leaves out further states, from −83 up."]}}